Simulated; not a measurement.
{"formula": "Sc2TiGa9", "space_group": "P4/mmm", "property": "plasma frequency and Fermi velocity", "method": {"name": "r²SCAN", "program": "The DFT code and BoltzTraP2 26.3.1", "known_error": "In our tests on 28 metals, its plasma frequencies missed the measured ones by 13% in the median and were mostly too high, most of all in the magnets Fe and FeSn, at 1.7 and 2.6 times the measured."}, "notes": ["BoltzTraP2 interpolated the bands from 4608 irreducible k-points. The sums over the Fermi surface are at 300 K, without spin–orbit coupling. The plasma frequency is Drude's, unscreened. All electrons are taken to have one mean free path λ, which isn't calculated. Correlations that make electrons heavier are left out."], "structure": {"cell": {"a": 4.037, "c": 12.076}, "sites": [["Sc", "2g", 0, 0, 0.3288], ["Ti", "1a", 0, 0, 0], ["Ga", "1c", 0.5, 0.5, 0], ["Ga", "2e", 0, 0.5, 0.5], ["Ga", "2h", 0.5, 0.5, 0.3315], ["Ga", "4i", 0, 0.5, 0.1606]], "relaxed_in": "r²SCAN", "starting_structure": "a calculated one from the Alexandria database"}, "values": {"plasma_frequency_eV": 5.73, "rms_fermi_velocity_1e5_m_per_s": 7.21, "resistivity_times_mean_free_path_1e-16_ohm_m2": 12.1, "lowest_plasma_frequency_eV": 5.66, "highest_plasma_frequency_eV": 5.77, "resistivity_times_mean_free_path_along_best_axis_1e-16_ohm_m2": 11.8, "resistivity_times_mean_free_path_along_worst_axis_1e-16_ohm_m2": 12.7}, "ground_state": {"method": "r²SCAN", "program": "dft", "energy_above_hull_meV_per_atom": 20, "magnetic_order": "none"}, "notes_on_the_results": {"notes": ["The plasma frequency is 5.77 eV in the ab plane and 5.66 along c, with a root mean square of 5.73. On their own k-mesh, these sums have 0.40 states per eV and atom at the Fermi level.", "The resistivity times λ is 11.8 × 10⁻¹⁶ Ω m² in the ab plane and 12.7 along c, with a harmonic mean of 12.1."]}, "run_times": {"this_property": ["r²SCAN single point with band energies (12 atoms, 256 k-points, bands at 50 k-points): 19 s on 4 vCPUs (AMD EPYC).", "r²SCAN single point with band energies, 12 runs (12 atoms, 256 k-points): from 11 s (bands at 115 k-points) to 47 s (bands at 1,734 k-points) on 16 vCPUs (AMD EPYC), summing to 5.4 min.", "BoltzTraP2, band interpolation and Boltzmann transport, 5 runs (12 atoms, 6 bands): from 10 s (50 irreducible k-points) to 30 s (1,734 irreducible k-points) on 4 vCPUs (AMD EPYC), summing to 79 s.", "BoltzTraP2, band interpolation and Boltzmann transport (12 atoms, 6 bands, 4,608 irreducible k-points): 96 s on 32 vCPUs (AMD EPYC).", "Together these used 2.4 vCPU-hours."]}}